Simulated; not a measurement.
{"formula": "Pt5GaAl2", "space_group": "Pbam", "property": "Bader charges", "method": {"name": "r²SCAN, with Bader's analysis of the density", "program": "our DFT code", "known_error": "In our tests on over 100 crystals, our DFT code's and VASP's mean charges of an element differed by 0.01 e in the median, and by about 0.3 e at most, in perchlorates, where our DFT code's match a calculation with all the electrons."}, "notes": ["A Bader charge is not an oxidation state: in a salt it's usually smaller, and in an alloy it also counts how the atoms share the space.", "Our own script averages the atoms' charges, and gives any maximum of the density on a bond between two like atoms of a non-metal or metalloid to those atoms.", "Electrons between the atoms, as in an electride, count as an atom's unless the density has a maximum there.", "The values leave out spin–orbit coupling."], "values": {"mean_charges_e": {"Pt": -1.04, "Ga": 0.89, "Al": 2.16}, "mean_basin_volumes_Å3": {"Pt": 19.3, "Ga": 10.1, "Al": 5.1}}, "structure": {"cell": {"a": 5.476, "b": 10.804, "c": 3.956}, "sites": [["Pt", "2a", 0, 0, 0], ["Pt", "4g", 0.0668, 0.2668, 0], ["Pt", "4h", 0.2112, 0.6083, 0.5], ["Ga", "2c", 0, 0.5, 0], ["Al", "4h", 0.1807, 0.8591, 0.5]], "relaxed_in": "r²SCAN", "starting_structure": "a calculated one from the Alexandria database"}, "ground_state": {"method": "r²SCAN", "program": "our DFT code", "energy_above_hull_meV_per_atom": 21, "magnetic_order": "none"}, "run_times": {"this_property": ["Our DFT code, r²SCAN single point with Bader charges (16 atoms, 378 k-points): 16 s on 16 vCPUs (AMD EPYC)."]}}